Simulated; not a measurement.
{"material": "amorphous SiO₂/largely crystalline HfO₂ with an oxide layer of 50% La and 50% Pr", "family": "dipole layers between amorphous silica and largely crystalline hafnia", "design": {"dopant": "Pr", "codopant": "La", "share": 50}, "added_cations_1e14_per_cm2": {"La": 3.63, "Pr": 3.63}, "method": "Learned potentials made this structure. NEP89 quenched the two films, and PET-MAD relaxed them, and then, with every mass set to 25 u, melted the middle of the stack at 5000 K, held it at 3200 K for 4.5 ps, cooled it to 1400 K in 9 ps and then to 100 K, and relaxed it. r²SCAN in our DFT code at 500 eV (PAW, Γ point, dipole correction) then relaxed it for up to 12 steps, towards 0.12 eV/Å. Atoms tagged 0 stayed where the potentials put them, and those tagged 2 moved as one body. The undoped stacks' and crystalline oxides' values were calculated beforehand in our DFT code, with the same PAW files. A threshold shift is the vacuum step of a blank, which is the same stack with a layer of HfO₂, less this stack's. The learned potential is poor for open 4f shells, so it melted La in place of Pr, and only the DFT relaxation tells the two apart. There Pr is trivalent, with its 4f electrons held in the core, so their levels are left out of the gap.", "check_against_measurements": "This method missed its check: for six elements, differences between mean shifts were 0.32 V off, where 0.25 was allowed and predicting no change gives 0.44. That supports a large change's direction, and not its size. The other quantities are unchecked. No measured shift was compared for Pr.", "limits": "There is no silicon channel, gate metal or fixed charge, and the layer was put at the interface by hand. The potentials have no explicit long-range electrostatics. PET-MAD's energies favour large dipoles more than r²SCAN's do, so it probably exaggerates differences between layers. The slab's free faces can set its gap. The melt's height is fixed by an assumed volume for each oxide, which the added thickness mostly repeats.", "note": "This is one small glass. Its step scatters from glass to glass by 0.6 to 1.2 V, depending on the layer, so only the mean of many is a prediction. A state's shares are as our DFT code divides it among the atoms, and another division would give other shares.", "caution": "Some of these results are doubtful; see the notes after them.", "zero_of_the_shifts": "The blank only adds HfO₂ to HfO₂, which should shift nothing, yet its vacuum step lies 0.26 ± 0.05 V from that of the stack with no layer, for an unknown cause. So the zero of these shifts is unsure by about that much, and those from the blank were mostly more negative than the measured ones.", "threshold_shift_of_all_cells_V": {"mean": -0.665, "standard_error": 0.074, "cells": 126, "mean_from_the_stack_with_no_layer": -0.4}, "r2SCAN": {"vacuum_step_hafnia_less_silica_eV": -0.935, "slab_gap_eV": 4.098, "highest_filled_state_shares": {"O": 0.94, "Si": 0.0, "Hf": 0.03, "Pr": 0.0, "La": 0.02}, "lowest_empty_state_shares": {"O": 0.51, "Si": 0.04, "Hf": 0.04, "Pr": 0.17, "La": 0.24}, "threshold_shift_V": -0.687, "largest_force_left_eV_per_angstrom": 0.101, "dopants": {"La": {"effective_coordination_number": 5.13, "oxygen_bond_angstrom": 2.392, "share_of_its_oxygens_on_Si": 0.41, "share_of_its_oxygens_on_Hf": 0.55}, "Pr": {"effective_coordination_number": 5.15, "oxygen_bond_angstrom": 2.386, "share_of_its_oxygens_on_Si": 0.7, "share_of_its_oxygens_on_Hf": 0.35}}, "Si_O_Si_bridges": 40, "oxygens_on_one_Si": 16, "O_O_bonds": 0}, "structure_from_the_learned_potentials": {"cell_angstrom": [10.5, 10.5, 29.0], "elements": "O Si O Si O O O Si Si Si Si O O O O O O O Si O O O O O O O O Si Si O O O Si Si Si Si O O O O O Si O Si Si O O Si O O O Si Si Si O O Si O O O O O O O O O O Si Si O O Si O O O O Hf O Hf O Hf O O O O O O O Hf O O O O Hf O Hf Hf Hf Hf Hf O O O O O O O O Hf Hf O O O O O O O O Hf Hf O O Hf O Hf O O Hf O Hf O Hf O O Hf O Hf O Hf Hf O Hf O O Pr Pr O O La O Pr O O Pr O O La O O O La O La O", "tags": "11100011011101111000110011011101001011001111000111100000000100000100000112211211111112122112122122112222121111211122211212222222211211212212112211111111111111111111", "positions_angstrom": [[7.509, 4.344, 11.879], [3.077, 1.276, 11.626], [7.369, 2.66, 9.856], [8.991, 2.382, 6.149], [5.299, 9.043, 7.049], [9.316, 6.219, 5.064], [9.792, 7.915, 12.938], [1.13, 9.58, 15.113], [4.609, 7.704, 7.632], [0.406, 4.804, 10.291], [8.307, 3.132, 11.107], [10.286, 0.098, 11.995], [9.418, 9.768, 7.411], [7.841, 9.606, 11.903], [7.091, 5.471, 9.589], [3.354, 7.514, 11.398], [4.007, 5.308, 9.543], [3.86, 3.095, 7.937], [1.38, 1.75, 6.508], [6.755, 5.609, 5.056], [10.177, 4.181, 14.272], [4.727, 7.723, 9.251], [10.026, 8.776, 5.062], [5.055, 3.831, 5.797], [5.434, 6.175, 11.485], [8.696, 0.552, 9.765], [8.08, 2.36, 7.503], [4.272, 6.65, 10.404], [6.965, 5.712, 11.175], [2.268, 2.234, 12.586], [10.437, 7.407, 7.261], [8.38, 1.794, 12.072], [5.292, 5.45, 5.73], [2.692, 6.386, 6.08], [2.787, 1.073, 9.215], [8.342, 5.941, 8.689], [7.784, 7.004, 11.624], [9.756, 5.54, 9.371], [0.071, 2.704, 6.422], [8.96, 0.892, 5.445], [1.692, 4.247, 9.376], [8.843, 0.321, 11.38], [9.9, 3.513, 10.875], [8.271, 8.166, 12.646], [9.948, 10.167, 5.913], [8.339, 5.241, 7.248], [8.464, 3.611, 5.23], [7.693, 1.432, 8.8], [7.264, 8.125, 13.934], [10.381, 8.639, 9.614], [4.117, 0.331, 12.444], [4.161, 2.634, 6.415], [5.199, 0.071, 7.564], [8.218, 5.172, 5.629], [0.951, 0.298, 5.91], [2.693, 2.35, 5.743], [10.4, 7.28, 5.63], [2.547, 5.174, 7.174], [3.906, 0.121, 8.542], [2.175, 0.248, 10.539], [8.208, 7.57, 8.53], [5.4, 6.366, 7.096], [3.919, 6.022, 5.046], [6.625, 0.3, 8.271], [1.715, 1.569, 8.072], [3.576, 2.091, 10.261], [4.995, 1.237, 6.437], [9.597, 8.398, 8.261], [3.162, 4.442, 8.501], [3.12, 7.67, 6.974], [1.366, 6.71, 5.229], [5.475, 2.712, 17.31], [2.952, 9.632, 20.034], [1.851, 9.653, 23.949], [1.852, 6.155, 23.954], [2.86, 0.638, 18.002], [4.049, 4.336, 19.803], [1.849, 2.652, 23.95], [4.085, 7.879, 19.866], [6.674, 2.694, 16.259], [4.081, 1.005, 19.785], [0.208, 6.139, 20.238], [1.641, 8.63, 13.91], [5.454, 6.086, 20.167], [1.558, 0.666, 14.909], [4.256, 4.405, 21.94], [2.927, 4.704, 18.089], [9.506, 4.41, 21.939], [3.002, 7.903, 23.525], [5.476, 9.789, 20.21], [8.189, 9.552, 20.018], [9.509, 7.902, 21.941], [2.845, 7.818, 18.25], [2.998, 0.903, 23.522], [6.777, 0.905, 22.137], [1.53, 6.159, 18.447], [0.416, 9.653, 22.42], [5.667, 6.154, 22.424], [1.625, 9.53, 18.486], [9.358, 7.855, 19.784], [9.502, 0.909, 21.937], [1.531, 4.405, 22.135], [9.542, 9.657, 23.888], [9.54, 2.657, 23.89], [8.08, 4.504, 18.257], [9.544, 6.154, 23.896], [9.443, 2.0, 15.629], [0.266, 7.903, 18.336], [7.767, 7.75, 15.943], [9.461, 4.542, 19.731], [6.781, 4.406, 22.134], [2.818, 2.649, 19.73], [10.192, 2.632, 20.134], [6.487, 6.312, 16.445], [4.252, 0.904, 21.94], [7.103, 6.154, 23.953], [4.293, 9.656, 23.898], [7.351, 9.762, 16.51], [6.764, 9.734, 18.596], [8.248, 0.905, 23.522], [0.252, 9.661, 20.256], [4.293, 6.152, 23.893], [8.252, 7.904, 23.524], [1.536, 7.904, 22.134], [2.998, 4.402, 23.524], [7.1, 2.656, 23.951], [6.783, 7.903, 22.136], [5.663, 2.656, 22.424], [7.102, 9.653, 23.951], [9.497, 0.737, 19.823], [0.109, 0.506, 18.03], [5.664, 9.653, 22.425], [8.097, 0.939, 18.397], [4.612, 8.839, 14.88], [0.413, 2.655, 22.421], [0.22, 4.578, 18.145], [8.25, 4.405, 23.523], [1.527, 0.904, 22.133], [9.06, 0.436, 16.628], [0.415, 6.156, 22.424], [5.272, 2.63, 20.39], [6.764, 6.035, 18.572], [4.258, 7.91, 21.943], [4.29, 2.654, 23.892], [5.05, 8.808, 12.742], [3.803, 0.447, 15.736], [2.097, 9.233, 16.396], [5.472, 4.116, 18.236], [1.766, 2.775, 17.67], [1.834, 6.266, 16.246], [8.451, 4.155, 15.916], [0.841, 5.758, 11.502], [7.976, 7.817, 18.112], [1.09, 8.533, 11.436], [4.021, 2.633, 16.527], [5.432, 8.014, 18.291], [0.544, 6.244, 14.192], [2.912, 6.161, 20.093], [9.169, 6.487, 15.584], [8.172, 6.206, 20.072], [3.892, 7.142, 16.291], [10.038, 9.498, 15.545], [0.205, 2.125, 13.455], [5.443, 1.159, 18.12]]}, "structure_after_r2SCAN": {"cell_angstrom": [10.5, 10.5, 29.0], "elements": "O Si O Si O O O Si Si Si Si O O O O O O O Si O O O O O O O O Si Si O O O Si Si Si Si O O O O O Si O Si Si O O Si O O O Si Si Si O O Si O O O O O O O O O O Si Si O O Si O O O O Hf O Hf O Hf O O O O O O O Hf O O O O Hf O Hf Hf Hf Hf Hf O O O O O O O O Hf Hf O O O O O O O O Hf Hf O O Hf O Hf O O Hf O Hf O Hf O O Hf O Hf O Hf Hf O Hf O O Pr Pr O O La O Pr O O Pr O O La O O O La O La O", "tags": "11100011011101111000110011011101001011001111000111100000000100000100000112211211111112122112122122112222121111211122211212222222211211212212112211111111111111111111", "positions_angstrom": [[7.509, 4.307, 11.848], [3.157, 1.295, 11.624], [7.333, 2.627, 9.854], [8.991, 2.382, 6.149], [5.299, 9.043, 7.049], [9.316, 6.219, 5.064], [9.825, 7.896, 12.749], [1.125, 9.438, 14.898], [4.609, 7.704, 7.632], [0.404, 4.776, 10.249], [8.312, 3.092, 11.076], [10.311, 0.048, 11.9], [9.418, 9.768, 7.411], [7.849, 9.56, 11.746], [7.072, 5.394, 9.52], [3.402, 7.517, 11.384], [4.003, 5.304, 9.545], [3.86, 3.095, 7.937], [1.38, 1.75, 6.508], [6.755, 5.609, 5.056], [10.077, 4.057, 13.995], [4.749, 7.716, 9.246], [10.026, 8.776, 5.062], [5.055, 3.831, 5.797], [5.48, 6.174, 11.461], [8.748, 0.573, 9.689], [8.08, 2.36, 7.503], [4.3, 6.636, 10.394], [6.985, 5.657, 11.102], [2.346, 2.271, 12.557], [10.437, 7.407, 7.261], [8.397, 1.736, 12.016], [5.292, 5.45, 5.73], [2.692, 6.386, 6.08], [2.804, 1.092, 9.216], [8.342, 5.941, 8.689], [7.88, 6.938, 11.402], [9.76, 5.534, 9.348], [0.071, 2.704, 6.422], [8.96, 0.892, 5.445], [1.693, 4.214, 9.348], [8.872, 0.283, 11.286], [9.896, 3.481, 10.806], [8.31, 8.104, 12.439], [9.948, 10.167, 5.913], [8.339, 5.241, 7.248], [8.464, 3.611, 5.23], [7.69, 1.433, 8.784], [7.257, 7.995, 13.676], [10.362, 8.654, 9.604], [4.184, 0.338, 12.439], [4.161, 2.634, 6.415], [5.199, 0.071, 7.564], [8.218, 5.172, 5.629], [0.951, 0.298, 5.91], [2.693, 2.35, 5.743], [10.4, 7.28, 5.63], [2.547, 5.174, 7.174], [3.906, 0.121, 8.542], [2.222, 0.264, 10.554], [8.208, 7.57, 8.53], [5.4, 6.366, 7.096], [3.919, 6.022, 5.046], [6.625, 0.3, 8.271], [1.715, 1.569, 8.072], [3.636, 2.094, 10.242], [4.995, 1.237, 6.437], [9.597, 8.398, 8.261], [3.162, 4.442, 8.501], [3.12, 7.67, 6.974], [1.366, 6.71, 5.229], [5.424, 2.469, 16.982], [2.903, 9.341, 19.757], [1.798, 9.366, 23.631], [1.799, 5.868, 23.636], [2.8, 0.376, 17.756], [3.98, 4.053, 19.491], [1.796, 2.365, 23.632], [4.032, 7.596, 19.552], [6.622, 2.455, 15.926], [4.034, 0.736, 19.477], [0.151, 5.847, 19.916], [1.671, 8.5, 13.707], [5.399, 5.818, 19.856], [1.58, 0.522, 14.735], [4.203, 4.118, 21.622], [2.847, 4.416, 17.8], [9.453, 4.124, 21.621], [2.949, 7.617, 23.207], [5.431, 9.525, 19.893], [8.144, 9.273, 19.698], [9.456, 7.616, 21.622], [2.776, 7.534, 17.964], [2.945, 0.616, 23.204], [6.724, 0.619, 21.819], [1.473, 5.877, 18.139], [0.363, 9.366, 22.102], [5.614, 5.868, 22.106], [1.574, 9.25, 18.223], [9.296, 7.57, 19.466], [9.45, 0.622, 21.619], [1.478, 4.118, 21.817], [9.489, 9.37, 23.57], [9.487, 2.37, 23.572], [8.007, 4.214, 17.967], [9.491, 5.868, 23.578], [9.53, 1.904, 15.524], [0.201, 7.629, 18.028], [7.629, 7.518, 15.693], [9.409, 4.256, 19.412], [6.728, 4.119, 21.816], [2.772, 2.375, 19.451], [10.165, 2.356, 19.818], [6.407, 6.011, 16.135], [4.199, 0.617, 21.622], [7.05, 5.867, 23.635], [4.24, 9.369, 23.58], [7.341, 9.539, 16.237], [6.714, 9.487, 18.295], [8.195, 0.618, 23.204], [0.198, 9.376, 19.953], [4.24, 5.865, 23.575], [8.199, 7.617, 23.206], [1.483, 7.617, 21.816], [2.946, 4.115, 23.206], [7.047, 2.37, 23.633], [6.73, 7.616, 21.818], [5.61, 2.369, 22.106], [7.049, 9.366, 23.632], [9.447, 0.463, 19.526], [0.051, 0.237, 17.749], [5.611, 9.367, 22.107], [8.033, 0.713, 18.136], [4.694, 8.656, 14.698], [0.36, 2.368, 22.103], [0.132, 4.307, 17.797], [8.197, 4.118, 23.205], [1.474, 0.617, 21.815], [9.013, 0.267, 16.367], [0.362, 5.869, 22.106], [5.24, 2.344, 20.064], [6.701, 5.744, 18.282], [4.205, 7.623, 21.625], [4.237, 2.367, 23.574], [5.162, 8.785, 12.566], [3.796, 0.211, 15.524], [2.08, 9.013, 16.154], [5.414, 3.851, 17.931], [1.673, 2.481, 17.373], [1.794, 6.018, 15.96], [8.382, 3.98, 15.657], [0.879, 5.736, 11.44], [7.898, 7.532, 17.819], [1.168, 8.532, 11.372], [3.959, 2.408, 16.234], [5.365, 7.765, 17.96], [0.474, 6.105, 13.978], [2.853, 5.882, 19.8], [9.069, 6.321, 15.329], [8.113, 5.919, 19.768], [3.846, 6.913, 15.986], [10.034, 9.384, 15.272], [0.241, 2.022, 13.335], [5.378, 0.898, 17.763]]}, "notes_on_the_results": {"known_limit": "Where our DFT code holds a lanthanide's 4f shell in the core, it uses pslibrary's PAW files with an added f projector. That projector was set by agreement with VASP, so a repeat in VASP isn't wholly independent. "}, "run_times": ["melt and quench of 2 cells with the learned potential PET-MAD, 64 runs (164 atoms): 2,612 to 6,873 s each on 4 vCPUs (AMD EPYC, Intel Xeon).", "r²SCAN relaxation in our DFT code, 126 runs (164 atoms): 172 to 1,145 s each on 16 vCPUs (AMD EPYC, Intel Xeon).", "HSE06 single point in our DFT code, 4 runs (164 atoms): 485 to 807 s each on 16 vCPUs (AMD EPYC, Intel Xeon)."]}